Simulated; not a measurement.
{"formula": "Mg8In2Bi", "space_group": "C2/m", "property": "Bader charges", "method": {"name": "r²SCAN, with Bader's analysis of the density", "program": "our DFT code", "known_error": "In our tests on over 100 crystals, our DFT code's and VASP's mean charges of an element differed by 0.01 e in the median, and by about 0.3 e at most, in perchlorates, where our DFT code's match a calculation with all the electrons."}, "notes": ["Sites are numbered by element in the order of the structure's list, and are given only where an element's atoms differ by 0.05 e or more.", "A Bader charge is not an oxidation state: in a salt it's usually smaller, and in an alloy it also counts how the atoms share the space.", "Our own script averages the atoms' charges, and gives any maximum of the density on a bond between two like atoms of a non-metal or metalloid to those atoms.", "Electrons between the atoms, as in an electride, count as an atom's unless the density has a maximum there.", "The values leave out spin–orbit coupling."], "structure": {"cell": {"a": 16.336, "b": 4.505, "c": 7.201, "beta": 105.75}, "sites": [["Mg", "4i", 0.0947, 0, 0.4626], ["Mg", "4i", 0.183, 0, 0.9148], ["Mg", "4i", 0.3563, 0, 0.8003], ["Mg", "4i", 0.4542, 0, 0.2787], ["In", "4i", 0.2763, 0, 0.3498], ["Bi", "2a", 0, 0, 0]], "relaxed_in": "r²SCAN", "starting_structure": "a calculated one from the Alexandria database"}, "values": {"mean_charges_e": {"Mg": 0.99, "In": -2.64, "Bi": -2.63}, "charges_of_unlike_sites_e": {"Mg1": 0.95, "Mg2": 1.2, "Mg3": 1.08, "Mg4": 0.72}, "mean_basin_volumes_Å3": {"Mg": 12.8, "In": 49.2, "Bi": 54.6}}, "ground_state": {"method": "r²SCAN", "program": "our DFT code", "energy_above_hull_meV_per_atom": 69, "magnetic_order": "none"}, "run_times": {"this_property": ["Our DFT code, r²SCAN single point with Bader charges (11 atoms, 392 k-points): 14 s on 16 vCPUs (AMD EPYC)."]}}